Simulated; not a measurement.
{"formula": "CaYCuSe2S", "space_group": "Cmcm", "property": "Seebeck coefficient against doping and temperature", "of": {"carriers": "electrons"}, "method": {"name": "Boltzmann equation at a constant relaxation time, on r²SCAN's bands with spin–orbit coupling", "program": "The DFT code and BoltzTraP2 26.3.1", "known_error": "In our only tests with gaps over 1 eV in r²SCAN, on three oxides and TiCoSb, whose gaps reach 2.2 eV, it fell short of all 14 measured coefficients, typically by a third. Our checks add no k-points between the lines that a note describes, so a value can occasionally be off by several times what they show, above all where many bands cross near an edge, as in a supercell."}, "notes": ["Each mass is that of one parabolic band with as many electrons and the same conductivity or Seebeck coefficient.", "The values without an axis are for grains of all orientations side by side.", "While one sign of carrier conducts, the coefficient depends on how the relaxation time changes with energy, and not on its length. The second set of values has scattering in proportion to the density of states, which in doped crystals missed measurements by more, nearly always falling short, and sometimes had the wrong sign.", "The highest power factor is sought among the dopings of 10¹⁷ to 10²¹ per cm³ that give the coefficient the carriers' own sign, and leave the Fermi level within 0.5 eV of the gap.", "Doping only moves the Fermi level in the static crystal's bands, which is crude at 10²¹ per cm³. Phonon drag and polarons are left out, and whether the crystal can be so doped or so heated isn't calculated.", "The remaining notes are on the crystal's structure and ground state.", "r²SCAN puts Cu's and Ag's filled d levels too high, so such a compound's gap is typically 0.6 to 1.1 eV too narrow, and can close."], "values": {"net_doping_per_cm3": [1e+18, 1e+19, 1e+20, 1e+21], "seebeck_coefficient_microvolt_per_K": {"300 K": [-456, -261, -96, -25], "600 K": [-545, -348, -164, -49], "900 K": [-598, -401, -211, -71]}, "seebeck_coefficient_with_scattering_by_density_of_states_microvolt_per_K": {"300 K": [-414, -221, -68, -5], "600 K": [-499, -302, -122, -17], "900 K": [-547, -350, -162, -32]}, "seebeck_coefficient_by_axis_microvolt_per_K": {"a": {"300 K": [-455, -261, -97, -29], "600 K": [-546, -349, -166, -57], "900 K": [-602, -406, -217, -82]}, "b": {"300 K": [-462, -267, -100, -14], "600 K": [-548, -351, -164, -29], "900 K": [-594, -398, -205, -45]}, "c": {"300 K": [-451, -256, -91, null], "600 K": [-537, -340, -156, null], "900 K": [-588, -392, -202, null]}}, "conductivity_over_relaxation_time_1e18_per_ohm_m_s": {"300 K": [0.043, 0.43, 4.2, 37], "600 K": [0.042, 0.42, 4.2, 36], "900 K": [0.041, 0.41, 4.1, 35]}, "conductivity_over_relaxation_time_by_axis_1e18_per_ohm_m_s": {"a": {"300 K": [0.074, 0.74, 7.3, 69], "600 K": [0.073, 0.73, 7.3, 69], "900 K": [0.072, 0.72, 7.2, 69]}, "b": {"300 K": [0.028, 0.28, 3.0, 23], "600 K": [0.029, 0.29, 2.9, 21], "900 K": [0.029, 0.29, 2.8, 20]}, "c": {"300 K": [0.026, 0.26, 2.4, null], "600 K": [0.024, 0.24, 2.3, null], "900 K": [0.023, 0.23, 2.2, null]}}, "undoped_seebeck_coefficient_microvolt_per_K": {"600 K": -337, "900 K": -281}, "undoped_seebeck_coefficient_with_scattering_by_density_of_states_microvolt_per_K": {"600 K": -738, "900 K": -600}, "undoped_seebeck_coefficient_by_axis_microvolt_per_K": {"a": {"600 K": -537, "900 K": -400}, "b": {"600 K": -198, "900 K": -149}, "c": {"600 K": null, "900 K": null}}, "undoped_conductivity_over_relaxation_time_1e18_per_ohm_m_s": {"600 K": 1.5e-05, "900 K": 0.002}, "undoped_conductivity_over_relaxation_time_by_axis_1e18_per_ohm_m_s": {"a": {"600 K": 2.3e-05, "900 K": 0.0032}, "b": {"600 K": 1.1e-05, "900 K": 0.0015}, "c": {"600 K": 1.1e-05, "900 K": 0.0012}}, "undoped_carriers_of_each_sign_per_cm3": {"600 K": 230000000000000.0, "900 K": 3.3e+16}, "fermi_level_above_the_conduction_band_bottom_eV": {"300 K": [-0.07, -0.01, 0.1, 0.44], "600 K": [-0.2, -0.08, 0.08, 0.43], "900 K": [-0.35, -0.17, 0.04, 0.42]}, "conductivity_mass_in_electron_masses": {"300 K": [0.66, 0.66, 0.66, 0.77], "600 K": [0.67, 0.67, 0.68, 0.78], "900 K": [0.68, 0.68, 0.69, 0.8]}, "seebeck_mass_in_electron_masses": {"300 K": [0.75, 0.75, 0.74, 0.84], "600 K": [0.75, 0.75, 0.75, 0.83], "900 K": [0.76, 0.76, 0.76, 0.82]}, "highest_power_factor_over_relaxation_time_1e10_W_per_m_K2_s": {"300 K": 4.1, "600 K": 12, "900 K": 21}, "doping_at_that_power_factor_per_cm3": {"300 K": 6e+19, "600 K": 2e+20, "900 K": 3e+20}, "seebeck_coefficient_at_that_power_factor_microvolt_per_K": {"300 K": -131, "600 K": -130, "900 K": -130}, "gap_of_these_bands_eV": 1.3}, "structure": {"cell": {"a": 3.955, "b": 12.994, "c": 10.314}, "sites": [["Ca", "4c", 0, 0.2578, 0.25], ["Y", "4a", 0, 0, 0], ["Cu", "4c", 0, 0.5211, 0.25], ["Se", "8f", 0, 0.3546, 0.5721], ["S", "4c", 0, 0.92, 0.25]], "relaxed_in": "r²SCAN", "starting_structure": "a calculated one from the Open Quantum Materials Database"}, "ground_state": {"method": "r²SCAN", "program": "dft", "energy_above_hull_meV_per_atom": 1, "magnetic_order": "none"}, "notes_on_the_results": {"notes": ["The bands have a gap of 1.30 eV, against a gap of 1.33 eV without spin–orbit coupling.", "Within 0.3 eV of their bottom, the conduction bands have minima at the zone-boundary point k = (0, 1, 0) (one valley). Here k is in the reciprocal axes of the conventional cell. Valleys with a barrier of under 15 meV between them count as one. Where two bands cross, the interpolation can make the crossing look like a valley.", "The sums count the calculated bands' states within 1.2 eV of the band edges, with BoltzTraP2's limit on the Fermi function's argument (fd._FD_XMAX) set to 60. For the second set, our script finds the mean squared velocity at each energy in bins of 0.005 meV, on up to eight randomly shifted k-meshes.", "BoltzTraP2 interpolated the bands from 229 k-points that symmetry leaves distinct, and misses further points near the edges by about 1 meV. The crystal's lattice planes lie up to 10.3 Å apart, so each k-point near a band edge was put on a line of 12 across the zone, at right angles to those planes. As a check, the sums were repeated with lines of half as many, and with a Fourier series that is smoother from one line to the next, each time with other random shifts. That changes the given tables of Seebeck coefficients and conductivities by 5% or less, with a coefficient's size taken as at least 86 μV/K and at most 500. Any that it changes by over 5%, or doesn't give, is null, as is an axis's coefficient wherever its conductivity is. So is any mass or power factor that rests on one, or itself changes by over 10%, or whose best doping isn't settled.", "The undoped values hang on the gap, and the coefficient above all on the assumption that electrons and holes have the same relaxation time. At 600 and 900 K they hold only for a perfect crystal, since a real one's defects can outnumber so few carriers. At 300 K so few carriers cross the gap that they aren't given."]}, "run_times": {"this_property": ["r²SCAN+SOC single point with band energies, 3 runs (12 atoms, 48 k-points): from 15 s (bands at 40 k-points) to 51 s (bands at 73 k-points) on 16 vCPUs, summing to 83 s.", "r²SCAN+SOC single point with band energies (12 atoms, 48 k-points, bands at 155 k-points): 3.9 min on 16 vCPUs (Intel Xeon).", "BoltzTraP2, band interpolation and Boltzmann transport, 3 runs (12 atoms, 9 bands): from 12 s (139 irreducible k-points) to 13 s (229 irreducible k-points) on 4 vCPUs (Intel Xeon), summing to 37 s.", "BoltzTraP2, band interpolation and search for valleys (12 atoms, 9 bands, 80 irreducible k-points): 3 s on 4 vCPUs (AMD EPYC).", "Together these used 87 vCPU-minutes."]}}